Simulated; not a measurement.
{"formula": "Zr5Si4", "space_group": "P6_3/mcm", "property": "electric field gradients and quadrupole couplings", "method": {"name": "r²SCAN", "program": "dft", "known_error": "In our tests on 74 crystals, 83 quadrupole couplings of various elements lay typically 10% from the measured ones, and within 25% four times in five, though small ones can be far off."}, "notes": ["The gradients are for atoms at rest. Vzz is the tensor's principal value of largest size. A coupling is the size of eQVzz/h, for the isotope's tabulated quadrupole moment Q (Stone, IAEA, INDC(NDS)-0833, 2021). A site's number counts its element's sites in the structure's order."], "caution": "Some of these results are doubtful; see the notes after them.", "structure": {"cell": {"a": 8.221, "c": 5.653}, "sites": [["Zr", "4d", "1/3", "2/3", 0], ["Zr", "6g", 0.2696, 0, 0.25], ["Si", "2b", 0, 0, 0], ["Si", "6g", 0.6073, 0, 0.25]], "relaxed_in": "r²SCAN", "starting_structure": "a calculated one from the Alexandria database"}, "values": {"sites": {"Zr1": {"Vzz_1e21_V_per_m2": 3.37, "asymmetry": 0.0, "Vzz_axis": "along c (towards a neighbouring Zr)", "isotope": "91Zr", "quadrupole_coupling_size_MHz": 14.3, "highest_NQR_line_MHz": 4.3}, "Zr2": {"Vzz_1e21_V_per_m2": 2.01, "asymmetry": 0.73, "Vzz_axis": "along c", "isotope": "91Zr", "quadrupole_coupling_size_MHz": 8.57, "highest_NQR_line_MHz": 2.37}, "Si1": {"Vzz_1e21_V_per_m2": 4.25, "asymmetry": 0.0}, "Si2": {"Vzz_1e21_V_per_m2": -2.48, "asymmetry": 0.83}}}, "ground_state": {"method": "r²SCAN", "program": "dft", "energy_above_hull_meV_per_atom": 94, "magnetic_order": "none"}, "notes_on_the_results": {"notes": ["At Zr1, a coarser mesh of k-points changes the gradient by 9%.", "At Si1 and Si2, a coarser mesh of k-points may change the gradient by up to a quarter, or by 0.04 × 10²¹ V/m² where it is small.", "Where the asymmetry is near 1, Vzz's sign and axis say little.", "The remaining notes are on the crystal's structure and ground state.", "Another structure of this formula, one from the Materials Project in space group P4_12_12, lies 94 meV per atom below the crystal."]}, "run_times": {"this_property": ["r²SCAN single point with electric field gradients (18 atoms, 704 k-points): 10 s on 16 vCPUs (AMD EPYC).", "r²SCAN single point with electric field gradients (18 atoms, 324 k-points): 28 s on 4 vCPUs (AMD EPYC).", "Together these used 4.5 vCPU-minutes."]}}